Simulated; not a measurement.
{"material": "amorphous Ti₀.₅Y₀.₅O₁.₀₇N₀.₄₆ on Ge", "family": "amorphous insulators on silicon, germanium and other cubic channels", "design": {"channel": "Ge", "host": "Y", "guest": "Ti", "share": 0.5, "nitrogen": 0.3}, "what": "one cell of amorphous Ti₀.₅Y₀.₅O₁.₀₇N₀.₄₆", "formula": "Ti21Y21N19O45", "method": "Quenched from the melt with the learned potential PET-MAD, which also gave the vibrations, and relaxed with its cell in r²SCAN (our DFT code). The gap with vibrations is from one snapshot, so its difference from the gap at rest is noisy. A gap is at Γ. It passes over one filled level for every 20 anions, and up to as many empty ones that are spread over fewer than ten atoms. The optical permittivity is from r²SCAN in VASP.", "check_against_measurements": {"summary": "This method failed its check, against internal photoemission from one group on 12 channels and photoemission from seven groups on silicon. Between channels, a change in the insulator's conduction edge over the channel's valence edge was 0.68 eV off (root mean square), where 0.5 was allowed and predicting no change gives 0.70. A change of insulator was 0.69 eV off for electrons, against 0.64, and 0.87 for holes, against 0.92. Without silica, both were about twice as far off as predicting no change. Against internal photoemission, the conduction edges of insulators other than silica lay 0.5 eV too low on silicon, on average, and 0.5 eV too high on germanium. Barriers for holes were 0.7 eV too high on average, and Al₂O₃'s and HfO₂'s on silicon 0.9 to 2.3 eV too high. Nine of the alloy channels weren't compared, SiGe among them. The channel's gap, which the barrier for electrons subtracts, is unchecked, as are the density, the permittivity and the bonds.", "properties": {}}, "caveats": ["By our own rule, a cell is partly crystallised if its cations' strongest Bragg peak is over half a perfect crystal's. Glassy ones have 0.15 to 0.4 of it, and some lie between.", "The hybrid's gaps of these glasses can miss those of real films by about 2 eV either way. Silica's is 9.9 eV against a measured 8.9 (Afanas'ev and Stesmans, 2000)."], "quench_ps": 13.8, "partly_crystallised": false, "density_g_cm3": 4.492, "optical_permittivity_zz": 5.215, "gap_ev": {"r2scan": 2.47, "hse06": 3.404, "dielectric_dependent_pbe0": 3.677, "dielectric_dependent_pbe0_with_vibrations": 3.69}, "cations": {"Ti": {"anions_around": 5.143, "median_bond_angstrom": 1.946}, "Y": {"anions_around": 6.667, "median_bond_angstrom": 2.33}}, "largest_force_left_ev_angstrom": 0.112, "structure_from_learned_potential": {"lattice_angstrom": [[11.328, 0.0, 0.0], [0.0, 11.328, 0.0], [0.0, 0.0, 11.328]], "sites_fractional": [["Ti", 0.5122, 0.209, 0.0581], ["O", 0.2849, 0.4084, 0.2215], ["O", 0.266, 0.9355, 0.5635], ["Ti", 0.2284, 0.8669, 0.7031], ["Y", 0.5139, 0.7217, 0.2392], ["O", 0.3718, 0.6292, 0.3432], ["N", 0.6169, 0.8633, 0.5235], ["Y", 0.0579, 0.3759, 0.5737], ["O", 0.7375, 0.8922, 0.2979], ["O", 0.0738, 0.9163, 0.7217], ["O", 0.2626, 0.9172, 0.8685], ["O", 0.4726, 0.5956, 0.1036], ["O", 0.322, 0.4764, 0.7096], ["N", 0.2652, 0.6444, 0.9005], ["Y", 0.8222, 0.2467, 0.146], ["Ti", 0.8441, 0.5613, 0.6754], ["Y", 0.3132, 0.3087, 0.802], ["O", 0.5141, 0.3549, 0.7361], ["Ti", 0.5773, 0.7064, 0.9668], ["Y", 0.4766, 0.9592, 0.8442], ["N", 0.852, 0.4133, 0.5776], ["Ti", 0.5834, 0.4701, 0.1106], ["Ti", 0.8875, 0.9743, 0.3416], ["Y", 0.0487, 0.9825, 0.9108], ["O", 0.6667, 0.76, 0.0957], ["O", 0.4094, 0.8039, 0.7154], ["O", 0.1757, 0.7834, 0.3876], ["Y", 0.491, 0.2674, 0.361], ["N", 0.8075, 0.9125, 0.6815], ["O", 0.42, 0.9019, 0.3956], ["N", 0.7659, 0.6647, 0.5811], ["O", 0.3105, 0.1584, 0.4563], ["Ti", 0.2905, 0.4879, 0.361], ["Ti", 0.5853, 0.9467, 0.3788], ["N", 0.3734, 0.3952, 0.4654], ["Y", 0.7497, 0.4708, 0.3967], ["O", 0.1254, 0.1334, 0.9844], ["N", 0.8649, 0.6833, 0.8291], ["N", 0.5076, 0.5997, 0.833], ["Y", 0.3398, 0.7541, 0.4931], ["Ti", 0.1346, 0.9, 0.2792], ["O", 0.9735, 0.4842, 0.8874], ["Ti", 0.8499, 0.5705, 0.953], ["Ti", 0.272, 0.7935, 0.9755], ["Y", 0.8179, 0.7149, 0.2462], ["Y", 0.7161, 0.9638, 0.1096], ["O", 0.1357, 0.3205, 0.7387], ["Ti", 0.5813, 0.4581, 0.8596], ["N", 0.8411, 0.9662, 0.9391], ["O", 0.7743, 0.1918, 0.6803], ["Y", 0.1909, 0.2311, 0.1365], ["Y", 0.5883, 0.7174, 0.6779], ["Ti", 0.4703, 0.443, 0.587], ["O", 0.1368, 0.5032, 0.4231], ["Ti", 0.345, 0.6307, 0.7524], ["O", 0.6413, 0.0665, 0.821], ["N", 0.5486, 0.091, 0.4428], ["O", 0.5367, 0.9232, 0.2108], ["O", 0.0872, 0.786, 0.9582], ["O", 0.4374, 0.8144, 0.9992], ["N", 0.6312, 0.813, 0.8544], ["O", 0.4489, 0.0576, 0.667], ["N", 0.5023, 0.3767, 0.9957], ["N", 0.6838, 0.5326, 0.9931], ["N", 0.6112, 0.3726, 0.517], ["O", 0.8618, 0.0711, 0.2154], ["N", 0.9932, 0.8447, 0.2109], ["O", 0.7238, 0.4681, 0.7613], ["O", 0.0435, 0.9999, 0.4027], ["Y", 0.6517, 0.0546, 0.6218], ["N", 0.6521, 0.1457, 0.0861], ["O", 0.8153, 0.0284, 0.4758], ["Y", 0.0262, 0.2906, 0.9035], ["Y", 0.3711, 0.9961, 0.1538], ["O", 0.0671, 0.1876, 0.5357], ["O", 0.4222, 0.0913, 0.9797], ["Y", 0.038, 0.676, 0.4736], ["O", 0.1141, 0.2726, 0.3191], ["O", 0.6575, 0.6117, 0.2918], ["O", 0.6132, 0.3642, 0.2319], ["O", 0.4603, 0.6094, 0.5811], ["O", 0.0135, 0.322, 0.1013], ["O", 0.1501, 0.5971, 0.1484], ["O", 0.2363, 0.3508, 0.968], ["Ti", 0.7209, 0.3433, 0.6429], ["Ti", 0.0522, 0.722, 0.1083], ["O", 0.0084, 0.5729, 0.6413], ["N", 0.9169, 0.6298, 0.0919], ["Y", 0.0226, 0.4547, 0.2439], ["N", 0.2105, 0.7091, 0.6596], ["Ti", 0.3939, 0.037, 0.5149], ["O", 0.237, 0.8388, 0.1346], ["Ti", 0.7812, 0.8291, 0.5392], ["Ti", 0.1518, 0.1413, 0.3947], ["Y", 0.9639, 0.0479, 0.6154], ["Ti", 0.7975, 0.1157, 0.8566], ["N", 0.2057, 0.0528, 0.2521], ["O", 0.8298, 0.2461, 0.9436], ["O", 0.9596, 0.1208, 0.7973], ["O", 0.8583, 0.3643, 0.2883], ["Ti", 0.7957, 0.843, 0.8324], ["O", 0.9169, 0.5855, 0.3519], ["O", 0.4133, 0.1891, 0.1918], ["Y", 0.0717, 0.6424, 0.8119], ["Y", 0.3, 0.5078, 0.0526], ["O", 0.9051, 0.813, 0.4309]]}, "structure_after_r2scan": {"lattice_angstrom": [[11.257, 0.083, -0.144], [0.083, 11.242, 0.009], [-0.144, 0.009, 11.272]], "sites_fractional": [["Ti", 0.5063, 0.224, 0.059], ["O", 0.3247, 0.4055, 0.2372], ["O", 0.267, 0.9416, 0.563], ["Ti", 0.231, 0.8681, 0.6995], ["Y", 0.5344, 0.7172, 0.2597], ["O", 0.384, 0.6376, 0.3541], ["N", 0.585, 0.846, 0.5068], ["Y", 0.0677, 0.3708, 0.5805], ["O", 0.7462, 0.8286, 0.3294], ["O", 0.0681, 0.899, 0.7154], ["O", 0.2559, 0.926, 0.8642], ["O", 0.4786, 0.6115, 0.1082], ["O", 0.3454, 0.4771, 0.7283], ["N", 0.2757, 0.6568, 0.91], ["Y", 0.8081, 0.2443, 0.1329], ["Ti", 0.8491, 0.5606, 0.6716], ["Y", 0.3299, 0.3064, 0.828], ["O", 0.5458, 0.3581, 0.7433], ["Ti", 0.5509, 0.7311, 0.9753], ["Y", 0.4716, 0.9906, 0.8461], ["N", 0.8582, 0.4098, 0.5887], ["Ti", 0.5911, 0.4722, 0.1226], ["Ti", 0.8752, 0.9482, 0.3284], ["Y", 0.0514, 0.9842, 0.8981], ["O", 0.6638, 0.7532, 0.0996], ["O", 0.4147, 0.8153, 0.7246], ["O", 0.1844, 0.7911, 0.3935], ["Y", 0.4689, 0.2767, 0.3531], ["N", 0.7736, 0.8964, 0.6715], ["O", 0.4068, 0.9236, 0.3761], ["N", 0.7547, 0.6509, 0.5675], ["O", 0.2986, 0.1732, 0.451], ["Ti", 0.2944, 0.4985, 0.3672], ["Ti", 0.5952, 0.9552, 0.381], ["N", 0.3718, 0.4062, 0.4789], ["Y", 0.7604, 0.4659, 0.4103], ["O", 0.126, 0.1316, 0.9832], ["N", 0.8599, 0.6845, 0.8262], ["N", 0.5263, 0.615, 0.8486], ["Y", 0.3648, 0.7704, 0.498], ["Ti", 0.1275, 0.8988, 0.2851], ["O", 0.9842, 0.4846, 0.8674], ["Ti", 0.8549, 0.5557, 0.9375], ["Ti", 0.2663, 0.8058, 0.9789], ["Y", 0.8145, 0.6826, 0.2142], ["Y", 0.7069, 0.9554, 0.0794], ["O", 0.1521, 0.3137, 0.7416], ["Ti", 0.5924, 0.4623, 0.8732], ["N", 0.8489, 0.9696, 0.9295], ["O", 0.7727, 0.1892, 0.6682], ["Y", 0.193, 0.2268, 0.1336], ["Y", 0.5973, 0.7328, 0.6929], ["Ti", 0.4756, 0.4489, 0.5981], ["O", 0.1382, 0.4997, 0.4225], ["Ti", 0.3556, 0.6356, 0.7568], ["O", 0.6434, 0.0737, 0.8108], ["N", 0.5371, 0.1028, 0.439], ["O", 0.5597, 0.9228, 0.2198], ["O", 0.0864, 0.7897, 0.9632], ["O", 0.4296, 0.8525, 0.0148], ["N", 0.631, 0.8367, 0.8794], ["O", 0.4458, 0.0673, 0.6619], ["N", 0.4903, 0.3956, 0.9939], ["N", 0.7091, 0.491, 0.0139], ["N", 0.6147, 0.3785, 0.5226], ["O", 0.8307, 0.0481, 0.2086], ["N", 0.9809, 0.8232, 0.225], ["O", 0.7408, 0.4752, 0.7756], ["O", 0.0215, 0.007, 0.3877], ["Y", 0.6434, 0.0584, 0.6159], ["N", 0.6382, 0.1359, 0.0557], ["O", 0.7745, 0.0095, 0.4539], ["Y", 0.0323, 0.2898, 0.8985], ["Y", 0.373, 0.9814, 0.187], ["O", 0.0536, 0.1806, 0.5322], ["O", 0.4104, 0.1548, 0.9341], ["Y", 0.0472, 0.6772, 0.4698], ["O", 0.1133, 0.2778, 0.3131], ["O", 0.6567, 0.5691, 0.2689], ["O", 0.5971, 0.3288, 0.2057], ["O", 0.4682, 0.6161, 0.6007], ["O", 0.0046, 0.3159, 0.0975], ["O", 0.157, 0.5887, 0.1686], ["O", 0.228, 0.3592, 0.9813], ["Ti", 0.7179, 0.3454, 0.6549], ["Ti", 0.0612, 0.7151, 0.1142], ["O", 0.0121, 0.5807, 0.6376], ["N", 0.9349, 0.617, 0.0745], ["Y", 0.0162, 0.4459, 0.2426], ["N", 0.2237, 0.7065, 0.6593], ["Ti", 0.3891, 0.0513, 0.5063], ["O", 0.2252, 0.8354, 0.1429], ["Ti", 0.7705, 0.8109, 0.52], ["Ti", 0.139, 0.1441, 0.3923], ["Y", 0.9528, 0.0242, 0.5954], ["Ti", 0.8012, 0.1196, 0.8424], ["N", 0.1954, 0.0494, 0.2566], ["O", 0.8327, 0.2477, 0.9316], ["O", 0.9607, 0.1162, 0.7796], ["O", 0.848, 0.3588, 0.2816], ["Ti", 0.793, 0.8464, 0.8301], ["O", 0.9142, 0.584, 0.3528], ["O", 0.401, 0.1738, 0.1813], ["Y", 0.0751, 0.654, 0.8086], ["Y", 0.3097, 0.5113, 0.0637], ["O", 0.9299, 0.8337, 0.4899]]}, "run_times": ["r²SCAN and HSE06 on the channel's crystal in our DFT code (8 atoms): 44 s on 16 vCPUs (Intel Xeon).", "melt, quench and vibrations of the glass with PET-MAD, 6 runs (106 atoms): 1,132 to 1,298 s each on 4 vCPUs (Intel Xeon).", "r²SCAN relaxation of the glass in our DFT code, 6 runs (106 atoms): 189 to 820 s each on 16 vCPUs (AMD EPYC, Intel Xeon).", "levels of the glass in our DFT code, once with HSE06 and twice with dielectric-dependent PBE0, 6 runs (106 atoms): 307 to 588 s each on 16 vCPUs (AMD EPYC, Intel Xeon).", "melt and quench of the insulator on the channel with PET-MAD, 10 runs (233 atoms): 724 to 2,183 s each on 16 vCPUs (AMD EPYC, Intel Xeon).", "r²SCAN relaxation of the stack in our DFT code, 10 runs (233 atoms): 303 to 699 s each on 16 vCPUs (AMD EPYC, Intel Xeon)."]}